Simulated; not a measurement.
{"formula": "La3MgAlTe7", "space_group": "P6_3", "property": "relaxed structure and formation energy", "method": {"name": "r²SCAN+rVV10", "program": "dft"}, "notes": ["A learned potential took the relaxation's first steps, and DFT finished it. No distortion of lower symmetry was looked for, except any that an order of spins or orbitals brings, so the crystal may be unstable against one.", "The values with spin–orbit coupling rest on a further run, with no atom moved. All the others leave it out.", "The hull is built from a list of measured and predicted phases of these elements, in the same method. Most of those were relaxed by a learned potential and then loosely by DFT, which in a few left the potential's cell as it was.", "A label such as Te1 counts that element's sites, in the structure's order.", "Our list of phases has no other structure of this formula, so none was compared.", "The gap in r²SCAN+rVV10 is typically 20 to 30% too narrow, by our tests.", "With spin–orbit coupling a gap in r²SCAN+rVV10 is usually too narrow, so it needn't be nearer the real one than the gap without."], "caution": "Some of these results are doubtful; see the notes after them.", "values": {"formation_energy_eV_per_atom": -1.474, "energy_above_hull_meV_per_atom": 0, "cohesive_energy_eV_per_atom": 4.46, "band_gap_eV": 1.73, "gap_is_direct": false, "least_direct_gap_eV": 1.89, "density_g_per_cm3": 5.91, "volume_Å3_per_atom": 31.85, "magnetic_order": "none", "formation_energy_with_spin_orbit_eV_per_atom": -1.466, "band_gap_with_spin_orbit_eV": 1.46, "least_direct_gap_with_spin_orbit_eV": 1.63, "dimensions_of_bonding": 3, "is_polar": true, "nearest_neighbours_Å": {"Al–Te": 2.59, "Mg–Te": 2.94, "La–Te": 3.22}, "neighbours": {"La": "8 Te (7 at 3.22 to 3.50 and 1 at 4.13 Å), 1 Mg at 3.93 Å and 1 Al at 4.05 Å [1 more Te at 4.44 Å]", "Mg": "6 Te (3 at 2.94 and 3 at 3.02 Å) [MgTe₆ octahedron]", "Al": "4 Te (1 at 2.59 and 3 at 2.61 Å) [AlTe₄ tetrahedron]", "Te1": "1 Al at 2.59 Å and 3 La at 3.23 Å", "Te2": "2 Mg at 2.94 and 3.02 Å and 4 La (3 at 3.24 to 3.30 and 1 at 4.13 Å)", "Te3": "1 Al at 2.61 Å and 3 La (1 at 3.22, 1 at 3.31 and 1 at 3.50 Å)"}, "shortest_distances_of_other_pairs_Å": {"Mg–Mg": 3.49}, "lowest_mixture_of_other_formulas": [{"formula": "La2Te3", "space_group": "Pnma", "share_of_atoms": 0.625, "formation_energy_eV_per_atom": -1.885, "structure_is_by_analogy": true}, {"formula": "MgAl2Te4", "space_group": "I-4", "share_of_atoms": 0.292, "formation_energy_eV_per_atom": -0.688, "structure_is_by_analogy": true}, {"formula": "MgTe", "space_group": "P6_3mc", "share_of_atoms": 0.083, "formation_energy_eV_per_atom": -1.029, "structure_is_from": "the Materials Project"}], "energy_above_that_mixture_meV_per_atom": -10}, "structure": {"cell": {"a": 11.243, "c": 6.983}, "sites": [["La", "6c", 0.1565, 0.3762, 0], ["Mg", "2a", 0, 0, 0.3038], ["Al", "2b", "1/3", "2/3", 0.4111], ["Te", "2b", "1/3", "2/3", 0.7827], ["Te", "6c", 0.1051, 0.2469, 0.5631], ["Te", "6c", 0.0862, 0.565, 0.2707]], "relaxed_in": "r²SCAN+rVV10", "before_relaxation": {"source": "a guess, made by putting other elements into another crystal's structure, and relaxing or resizing it with learned potentials", "space_group": "P6_3", "cell": {"a": 11.531, "c": 6.751}, "sites": [["La", "6c", 0.1367, 0.3713, 0], ["Mg", "2a", 0, 0, 0.2622], ["Al", "2b", "1/3", "2/3", 0.4129], ["Te", "2b", "1/3", "2/3", 0.7929], ["Te", "6c", 0.0916, 0.2463, 0.5193], ["Te", "6c", 0.0943, 0.5803, 0.262]]}}, "notes_on_the_results": {"notes": ["Through its 8 Te, La shares faces with 2 La and 2 Mg, edges with 4 La and 1 Al, and corners with 6 La, 2 Mg and 2 Al. Through its 6 Te, Mg shares faces with 6 La and 2 Mg, and corners with 6 La. Through its 4 Te, Al shares edges with 3 La, and corners with 6 La.", "The formation energy is relative to double hcp La, hcp Mg, fcc Al and trigonal Te.", "No moments survive from a start with parallel spins.", "The band gap is indirect, from Γ to a point near k = (0, 0, 0.28). At their nearest, the two edges' k-points lie 0.25 Å⁻¹ apart. The least direct gap lies at a point near k = (0, 0, 0.22). Here k is in the reciprocal axes of the conventional cell.", "Its band edges weren't searched for again with spin–orbit coupling, so its gap with that may be too wide."], "on_the_method": {"known_error": "On compounds with a large volume per atom in our tests, it missed measured formation enthalpies by 0.06 eV per atom and volumes by 1.7% on average. Its competing phases and elements may have used any of our builds. Put on one zero, their energies agreed within 0.13 meV per atom in nine of ten, but about one magnetic run in fifty ended in another state."}}, "run_times": {"relaxation_and_ground_state": ["The learned potential PET-MAD, first guess at the structure, which DFT may not use (24 atoms): 16 s on 4 vCPUs (AMD EPYC).", "r²SCAN+rVV10 single point, 2 runs (24 atoms): 14 s (16 k-points, spin-polarised) and 24 s (96 k-points) on 16 vCPUs (AMD EPYC).", "r²SCAN+rVV10 single point (24 atoms, 12 k-points): 15 s on 4 vCPUs (AMD EPYC).", "r²SCAN+rVV10 relaxation (24 atoms, 16 k-points, 6 steps): 24 s on 16 vCPUs (AMD EPYC).", "r²SCAN+rVV10 single point with band energies, 2 runs (24 atoms, 16 k-points): 18 s (bands at 15 k-points) and 28 s (bands at 29 k-points) on 16 vCPUs (AMD EPYC).", "r²SCAN+rVV10+SOC single point with band energies (24 atoms, 12 k-points, bands at 12 k-points): 54 s on 16 vCPUs (AMD EPYC).", "Together these used 45 vCPU-minutes."]}}